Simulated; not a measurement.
{"formula": "KAg2PS4", "space_group": "I-42m", "property": "Seebeck coefficient against doping and temperature", "of": {"carriers": "electrons"}, "method": {"name": "Boltzmann equation at a constant relaxation time, on HSE06's bands with spin–orbit coupling, as our own script fitted them to its levels and r²SCAN's", "program": "The DFT code and BoltzTraP2 26.3.1", "known_error": "In our only tests with gaps over 1 eV in r²SCAN, on three oxides and TiCoSb, whose gaps reach 2.2 eV, it fell short of all 14 measured coefficients, typically by a third."}, "notes": ["BoltzTraP2 interpolated the bands from 113 k-points that symmetry leaves distinct, and misses further points near the edges by about 1 meV.", "Each mass is that of one parabolic band with as many electrons and the same conductivity or Seebeck coefficient.", "The values without an axis are for grains of all orientations side by side.", "While one sign of carrier conducts, the coefficient depends on how the relaxation time changes with energy, and not on its length. The second set of values has scattering in proportion to the density of states, which in doped crystals missed measurements by more, nearly always falling short, and sometimes had the wrong sign.", "Doping only moves the Fermi level in the static crystal's bands, which is crude at 10²¹ per cm³. Phonon drag and polarons are left out, and whether the crystal can be so doped or so heated isn't calculated.", "The remaining notes are on the crystal's structure and ground state.", "r²SCAN puts Cu's and Ag's filled d levels too high, so such a compound's gap is typically 0.6 to 1.1 eV too narrow, and can close."], "caution": "Some of these results are doubtful; see the notes after them.", "structure": {"cell": {"a": 6.632, "c": 8.247}, "sites": [["K", "2a", 0, 0, 0], ["Ag", "4d", 0, 0.5, 0.25], ["P", "2b", 0, 0, 0.5], ["S", "8i", 0.1813, 0.1813, 0.3601]], "relaxed_in": "r²SCAN", "starting_structure": "a measured one from the Crystallography Open Database"}, "values": {"net_doping_per_cm3": [1e+18, 1e+19, 1e+20, 1e+21], "seebeck_coefficient_microvolt_per_K": {"300 K": [-322, -143, -38, null], "600 K": [-412, -221, -76, null], "900 K": [-469, -276, -116, null]}, "seebeck_coefficient_with_scattering_by_density_of_states_microvolt_per_K": {"300 K": [-273, -104, -18, null], "600 K": [-360, -173, -36, null], "900 K": [-411, -218, -56, null]}, "seebeck_coefficient_by_axis_microvolt_per_K": {"a": {"300 K": [-322, -143, -39, null], "600 K": [-413, -222, -77, null], "900 K": [-470, -276, -116, null]}, "c": {"300 K": [-322, -142, -37, null], "600 K": [-411, -220, -75, null], "900 K": [-469, -275, -119, null]}}, "conductivity_over_relaxation_time_1e18_per_ohm_m_s": {"300 K": [0.11, 1.0, 8.8, null], "600 K": [0.1, 0.98, 8.6, null], "900 K": [0.094, 0.92, 8.0, null]}, "conductivity_over_relaxation_time_by_axis_1e18_per_ohm_m_s": {"a": {"300 K": [0.12, 1.1, 9.8, null], "600 K": [0.11, 1.1, 9.5, null], "900 K": [0.1, 1.0, 8.9, null]}, "c": {"300 K": [0.085, 0.83, 7.0, null], "600 K": [0.081, 0.79, 6.8, null], "900 K": [0.075, 0.74, 6.4, null]}}, "fermi_level_above_the_conduction_band_bottom_eV": {"300 K": [-0.03, 0.05, 0.27, null], "600 K": [-0.12, 0.02, 0.26, null], "900 K": [-0.23, -0.04, 0.23, null]}, "conductivity_mass_in_electron_masses": {"300 K": [0.27, 0.27, 0.32, null], "600 K": [0.28, 0.29, 0.33, null], "900 K": [0.3, 0.31, 0.35, null]}, "seebeck_mass_in_electron_masses": {"300 K": [0.26, 0.26, 0.28, null], "600 K": [0.27, 0.27, 0.28, null], "900 K": [0.28, 0.28, 0.31, null]}, "highest_power_factor_over_relaxation_time_1e10_W_per_m_K2_s": {"300 K": 2.1, "600 K": 6.0, "900 K": 16}, "doping_at_that_power_factor_per_cm3": {"300 K": 1e+19, "600 K": 3e+20, "900 K": 4e+20}, "seebeck_coefficient_at_that_power_factor_microvolt_per_K": {"300 K": -132, "600 K": -53, "900 K": -82}, "with_a_coefficient_of_at_least_100_microvolt_per_K": {"highest_power_factor_over_relaxation_time_1e10_W_per_m_K2_s": {"600 K": 5.7, "900 K": 11}, "doping_at_that_power_factor_per_cm3": {"600 K": 3e+19, "900 K": 1e+20}, "seebeck_coefficient_at_that_power_factor_microvolt_per_K": {"600 K": -135, "900 K": -100}}, "gap_of_these_bands_eV": 2.27}, "ground_state": {"method": "r²SCAN", "program": "dft", "energy_above_hull_meV_per_atom": 0, "magnetic_order": "none"}, "notes_on_the_results": {"notes": ["The bands are r²SCAN's, corrected by a fit to HSE06's own levels at 51 k-points. Near the edges the fit misses a point that is left out of it by about 2 meV, on average.", "The bands have a gap of 2.27 eV, against a gap of 1.60 eV in r²SCAN with spin–orbit coupling.", "Within 0.3 eV of their bottom, the conduction bands have minima at Γ (one valley).", "A null Seebeck coefficient at one doping is where the Fermi level would lie over 0.5 eV beyond the gap, which wasn't calculated.", "The highest power factor is sought among the dopings of 10¹⁷ to 10²¹ per cm³ that give the coefficient the carriers' own sign, and leave the Fermi level within 0.5 eV of the gap. At 600 and 900 K it is still rising at one of those limits. At 600 and 900 K its coefficient is under 100 μV/K in size, so the carriers' own conduction of heat would leave a poor thermoelectric."]}, "run_times": {"this_property": ["r²SCAN+SOC single point with band energies, 3 runs (8 atoms, 75 k-points): from 8 s (bands at 35 k-points) to 15 s (bands at 27 k-points) on 16 vCPUs, summing to 37 s.", "r²SCAN+SOC single point with band energies (8 atoms, 75 k-points, bands at 6 k-points): 23 s on 4 vCPUs (Intel Xeon).", "Gaussian-process model of a hybrid's correction to the bands, 3 runs: 1 s each on 4 vCPUs (AMD EPYC), summing to 3 s.", "HSE06+SOC single point with band energies, 2 runs (8 atoms, 3×3×3 k-mesh, light settings): 3.5 min (bands at 20 k-points) and 3.7 min (bands at 25 k-points) on 16 vCPUs (Intel Xeon).", "BoltzTraP2, band interpolation and Boltzmann transport (8 atoms, 8 bands, 113 irreducible k-points): 5 s on 4 vCPUs (AMD EPYC).", "BoltzTraP2, band interpolation and search for valleys (8 atoms, 8 bands, 113 irreducible k-points): 3 s on 4 vCPUs (AMD EPYC).", "Together these used 2.1 vCPU-hours."]}}